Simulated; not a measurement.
{"formula": "Hg2(H2S)(SH)", "space_group": "P1", "property": "optical response and colour of a metal", "method": {"name": "r²SCAN+rVV10", "program": "dft", "known_error": "In our tests on 21 metals, its reflectance near 633 nm missed the measured one by 4 percentage points in the median, but by 19 to 28 in copper, TiN and AuAl₂, and in an earlier test by 38 in VN."}, "notes": ["The spectrum is that of independent particles, without local fields or spin–orbit coupling. The free electrons' damping isn't calculated, but taken as 0.1 eV. The transitions between bands are smeared by 0.1 eV, and their lifetimes, which would smooth peaks and dips, are left out.", "A reflectance is a flat surface's at normal incidence, and the colour is that of its mirror reflection in daylight. They and ε are means over polarisations. The film is free-standing and has that mean ε, and the sunlight is AM1.5G. The sphere is far smaller than the wavelength, and a value for a range is a mean over photon energy.", "The lowest plasmon is taken as the first energy at which ε₁ rises through zero with an ε₂ under 2, or under 5 if that zero is sharp. The strongest peak of energy loss can lie far higher."], "caution": "Some of these results are doubtful; see the notes after them.", "values": {"unscreened_plasma_energy_of_free_electrons_eV": 2.85, "least_unscreened_plasma_energy_over_polarisations_eV": 0.43, "polarisation_of_plasmon_and_onset": "in the direction in which the crystal conducts best", "lowest_plasmon_eV": 2.0, "interband_onset_eV": 1.94, "width_of_clear_window_above_plasmon_eV": 0.0, "reflectance_percent": {"450 nm": 24, "550 nm": 21, "633 nm": 23, "650 nm": 27}, "permittivity_at_633_nm": {"ε1": 5.6, "ε2": 1.2}, "interband_ε2": {"0.5 eV": 0.0, "0.75 eV": 0.0, "1 eV": 0.0, "1.25 eV": 0.0, "1.5 eV": 0.0, "2 eV": 1.3, "3 eV": 4.7, "5 eV": 4.9}, "colour_CIELAB": {"L*": 53, "a*": 3, "b*": -4, "C*": 5}, "sunlight_absorbed_by_an_opaque_piece_percent": 66, "daylight_through_a_10_nm_film_percent": 76, "width_of_hyperbolic_range_eV": 1.56, "absorption_of_a_small_sphere_in_water_um2_per_um3": {"400 to 700 nm": 11, "700 to 1350 nm": 14}, "mean_interband_ε2_from_800_to_2500_nm": 0.0}, "structure": {"cell": {"a": 4.63, "b": 5.763, "c": 6.264, "alpha": 58.59, "beta": 79.24, "gamma": 76.13}, "sites": [["Hg", "1a", 0, 0, 0], ["Hg", "1a", 0.4228, 0.2571, 0.0051], ["H", "1a", -0.1161, 0.716, 0.5381], ["H", "1a", 0.5698, 0.0182, 0.5491], ["H", "1a", 0.964, 0.3558, 0.3777], ["S", "1a", 0.2169, 0.4599, 0.3198], ["S", "1a", 0.7361, 0.7806, 0.7138]], "relaxed_in": "r²SCAN+rVV10", "starting_structure": "a calculated one from the Alexandria database"}, "ground_state": {"method": "r²SCAN+rVV10", "program": "dft", "energy_above_hull_meV_per_atom": 112, "magnetic_order": "none"}, "notes_on_the_results": {"notes": ["The free electrons' plasma energy is 2.85 eV (4.9 along a, 0.7 at 14° from b and 0.4 nearly perpendicular to the ab plane). The plasmon is given for light polarised in the direction in which the crystal conducts best. With the transitions between bands, the lowest plasmon lies at 2.00 eV, where that polarisation's ε₁ rises through zero and ε₂, with the free electrons' part, is 1.5.", "Up to 8 eV, the mean ε₂ of the transitions between bands has local peaks of 5.0 at 2.9 eV, 6.9 at 4.1 eV and 5.0 at 5.4 eV. For light polarised in the direction in which the crystal conducts best, the ε₂ of the transitions between bands first reaches 1 at 1.94 eV. It is over 1 at the plasmon, so no clear window, in which it would stay under 1, opens there.", "At 633 nm, by axis, ε is −0.30 + 1.2i at 5° from a, 6.4 + 0.46i perpendicular to the ab plane and 11 + 2.0i at 19° from b. Depending on the polarisation, the reflectance runs from 19 to 29%, a contrast of 10 points.", "Between 0.5 and 5 eV, a small sphere of it in water absorbs with its most prominent peak at 1.63 eV, where its cross-section for each volume is 93 μm² per μm³ and ε is −3.5 + 0.62i for the polarisation that absorbs most. The sphere's plasmon needs ε₁ near −3.5 and a small ε₂.", "From 0.3 eV, the lowest energy that is looked at, to 1.86 eV the crystal is hyperbolic: ε₁ is negative for one polarisation and positive for another, and in both larger in size than ε₂. The loss matters least at 1.24 eV, where ε is −10 + 1.2i along a and 5.5 + 0.01i perpendicular to the ab plane. Its upper end is set by the negative ε₁, and just beyond it ε is −0.96 + 1.0i at 5° from a.", "Local fields would change ε most for light polarised perpendicular to its layers. Its free electrons move almost only along one direction. Such a metal often opens a gap by a Peierls distortion, which needs a larger cell or less symmetry than the relaxation allows.", "The remaining notes are on the crystal's structure and ground state.", "The crystal's relaxation moved far from the starting structure."]}, "run_times": {"this_property": ["r²SCAN+rVV10 single point with independent-particle optics (7 atoms, 448 k-points, 69 bands, k·p interpolation between the k-points): 40 s on 16 vCPUs (Intel Xeon)."]}}